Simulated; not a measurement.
{"formula": "BaSrMgSbAs", "space_group": "Cmc2_1", "property": "infrared spectrum", "method": {"name": "r²SCAN+rVV10, from the harmonic vibrations at Γ and the Born charges, with the response to a field in r²SCAN", "program": "dft", "known_error": "In our tests of r²SCAN on 200 measured infrared and Raman lines of 41 crystals, half of the frequencies were within 1.6% and nine in ten within 7%, soft ones worst, but no intensity was compared with a measurement."}, "notes": ["By symmetry, the optical modes are 5A2, seen in Raman spectra alone; and 9A1 + 4B1 + 9B2, seen in both Raman and infrared spectra.", "Only a few kinds of bond are examined in naming a mode's motion, so it may also stretch others.", "The lines are at their harmonic, transverse frequencies. Stability away from Γ wasn't calculated. Intensities are areas, averaged over directions and for a mole of the formula as it's written. A relative one has the largest as 100, and is null where symmetry forbids the line. Brackets give the direction of the field that is absorbed. Only the main shares of the kinetic energy are given.", "The values leave out spin–orbit coupling.", "The remaining notes are on the crystal's structure and ground state.", "Without spin–orbit coupling, a narrow gap in r²SCAN+rVV10 of a compound of Sb, Te, Hg or Tl can be too wide as well as too narrow."], "values": {"infrared_active_lines": 22, "strongest_line_cm-1": 238, "its_intensity_km_per_mol": 282, "total_intensity_km_per_mol": 1300, "highest_polar_longitudinal_frequency_cm-1": 261, "lines": [{"frequency_cm-1": 45, "symmetry": "A1 (∥ c)", "relative_intensity": 0, "raman_active": true, "kinetic_energy": "Ba 40%, Sb 33%"}, {"frequency_cm-1": 70, "symmetry": "B2 (∥ b)", "relative_intensity": 3, "raman_active": true, "kinetic_energy": "Ba 34%, Sr 27%, As 17%"}, {"frequency_cm-1": 72, "symmetry": "A2", "relative_intensity": null, "raman_active": true, "kinetic_energy": "Sr 59%, Sb 19%"}, {"frequency_cm-1": 77, "symmetry": "B1 (∥ a)", "relative_intensity": 0, "raman_active": true, "kinetic_energy": "Sr 44%, Ba 34%"}, {"frequency_cm-1": 86, "symmetry": "A1 (∥ c)", "relative_intensity": 0, "raman_active": true, "kinetic_energy": "Sr 39%, As 30%, Ba 20%"}, {"frequency_cm-1": 87, "symmetry": "A2", "relative_intensity": null, "raman_active": true, "kinetic_energy": "Ba 88%"}, {"frequency_cm-1": 88, "symmetry": "A1 (∥ c)", "relative_intensity": 0, "raman_active": true, "kinetic_energy": "Ba 47%, Sr 36%"}, {"frequency_cm-1": 93, "symmetry": "B2 (∥ b)", "relative_intensity": 16, "raman_active": true, "kinetic_energy": "Ba 48%, As 30%"}, {"frequency_cm-1": 100, "symmetry": "A2", "relative_intensity": null, "raman_active": true, "kinetic_energy": "As 60%, Sb 21%"}, {"frequency_cm-1": 109, "symmetry": "B1 (∥ a)", "relative_intensity": 1, "raman_active": true, "kinetic_energy": "As 43%, Sb 25%, Sr 19%"}, {"frequency_cm-1": 109, "symmetry": "A2", "relative_intensity": null, "raman_active": true, "kinetic_energy": "Sb 59%, Sr 31%"}, {"frequency_cm-1": 114, "symmetry": "B2 (∥ b)", "relative_intensity": 29, "raman_active": true, "kinetic_energy": "Sr 48%, Sb 45%"}, {"frequency_cm-1": 114, "symmetry": "A1 (∥ c)", "relative_intensity": 23, "raman_active": true, "kinetic_energy": "Sb 64%, Ba 16%"}, {"frequency_cm-1": 117, "symmetry": "B2 (∥ b)", "relative_intensity": 0, "raman_active": true, "kinetic_energy": "Sb 46%, Sr 27%, Ba 20%"}, {"frequency_cm-1": 121, "symmetry": "A1 (∥ c)", "relative_intensity": 13, "raman_active": true, "kinetic_energy": "Sr 45%, Sb 23%, As 17%"}, {"frequency_cm-1": 123, "symmetry": "B1 (∥ a)", "relative_intensity": 77, "raman_active": true, "kinetic_energy": "Sb 40%, Ba 31%, Sr 17%"}, {"frequency_cm-1": 124, "symmetry": "A1 (∥ c)", "relative_intensity": 2, "raman_active": true, "kinetic_energy": "As 35%, Ba 25%, Sb 23%"}, {"frequency_cm-1": 126, "symmetry": "B2 (∥ b)", "relative_intensity": 12, "raman_active": true, "kinetic_energy": "Ba 43%, Sr 31%, Sb 24%"}, {"frequency_cm-1": 135, "symmetry": "B2 (∥ b)", "relative_intensity": 24, "raman_active": true, "kinetic_energy": "As 50%, Sb 26%, Sr 19%"}, {"frequency_cm-1": 148, "symmetry": "B2 (∥ b)", "relative_intensity": 18, "raman_active": true, "kinetic_energy": "As 74%"}, {"frequency_cm-1": 150, "symmetry": "A1 (∥ c)", "relative_intensity": 41, "raman_active": true, "kinetic_energy": "As 66%, Sr 24%"}, {"frequency_cm-1": 172, "symmetry": "A1 (∥ c)", "relative_intensity": 56, "raman_active": true, "kinetic_energy": "Mg 85%"}, {"frequency_cm-1": 200, "symmetry": "B2 (∥ b)", "relative_intensity": 8, "raman_active": true, "kinetic_energy": "Mg 84%"}, {"frequency_cm-1": 238, "symmetry": "B1 (∥ a)", "relative_intensity": 100, "raman_active": true, "kinetic_energy": "Mg 83%, As 16%", "motion": "stretches Mg–As"}, {"frequency_cm-1": 239, "symmetry": "A2", "relative_intensity": null, "raman_active": true, "kinetic_energy": "Mg 84%, As 16%", "motion": "stretches Mg–As"}, {"frequency_cm-1": 245, "symmetry": "B2 (∥ b)", "relative_intensity": 23, "raman_active": true, "kinetic_energy": "Mg 91%"}, {"frequency_cm-1": 250, "symmetry": "A1 (∥ c)", "relative_intensity": 14, "raman_active": true, "kinetic_energy": "Mg 88%"}]}, "structure": {"cell": {"a": 4.587, "b": 16.967, "c": 8.522}, "sites": [["Ba", "4a", 0, 0.0499, 0], ["Sr", "4a", 0, 0.2108, 0.3582], ["Mg", "4a", 0, 0.4008, 0.1473], ["Sb", "4a", 0, 0.4358, 0.8065], ["As", "4a", 0, 0.1755, 0.7173]], "relaxed_in": "r²SCAN+rVV10", "starting_structure": "a calculated one from the Open Quantum Materials Database"}, "ground_state": {"method": "r²SCAN+rVV10", "program": "dft", "energy_above_hull_meV_per_atom": 50, "magnetic_order": "none"}, "notes_on_the_results": {"notes": ["The Born charges, as means over directions and each element's atoms, are 2.23 for Ba, 2.27 for Sr, 1.75 for Mg, −3.09 for Sb and −3.17 for As. A line's dipole needn't follow from the mean Born charges, since their principal values run from 1.60 to 2.80 for Ba, from 1.51 to 3.04 for Sr and from 1.41 to 2.05 for Mg."]}, "run_times": {"this_property": ["r²SCAN+rVV10 finite-difference Γ-point phonons with their ground state (10 atoms, 80 k-points): 89 s on 16 vCPUs (AMD EPYC).", "r²SCAN DFPT permittivity and Born charges with their ground state (10 atoms, 80 k-points, further k-points of its own for the field's response): 59 s on 16 vCPUs (AMD EPYC).", "Together these used 39 vCPU-minutes."]}}